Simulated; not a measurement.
{"step": "CH3CH* → CH2CH* + H*", "face": "Ir(111)", "about": "Part of a network of reactions for the thermal atomic layer deposition of Ir on itself. The slab was cut from the crystal at rev-vdW-DF2's lattice (a = 3.859 Å), and is 11.1 Å thick, with its lowest 67% of atoms held. In rev-vdW-DF2's tests of this slab with Cl, CO and an adatom, a finer k-mesh than the energies' moved an energy of adsorption by up to 0.02 eV (1.0%), a wider cell (where the site was the same) by 0.05 eV (2.3%), and more held layers by 0.06 eV (2.9%), where the percentages are of those energies' mean size.", "method": "Plane-wave PAW DFT in our DFT code. rev-vdW-DF2 made the structures and vibrations, from starts that learned potentials proposed, and r²SCAN+rVV10, optB88-vdW and RPBE are single points on those structures. optB88-vdW is close kin to rev-vdW-DF2, so their agreement shows little, and RPBE has no dispersion, so it binds large fragments too weakly. A star marks what is adsorbed. Each fragment is alone in its cell on a clean face, where a film that grows is crowded and rough. Energies are electronic, with no zero-point energy unless they say so. The slab is Ir96, with its lowest 64 atoms held, in a cell of 1.03 nm² by 27.5 Å, with a dipole correction. Its k-mesh is 2×2 shifted for structures and 3×3 shifted for energies, which are extrapolated from a Gaussian smearing of 0.2 eV. Each energy had a search for lower electronic states. rev-vdW-DF2's also tested for a magnet, and the other methods have spin only where it found one. Wavenumbers are with the slab held still, so by the reduced mass the stretch of a bond to one of its atoms is too low, by up to about half where that atom is much the lighter. Reactants and products are each at their lowest found, and apart, from runs that aren't among those timed here. Atoms count as bonded within 1.22 times the sum of their covalent radii plus 0.1 Å, and hollows of different stacking aren't told apart.", "search": "The learned potential PET-MAD began 18 scans and 40 guesses with the bonds half made, and refined the lowest, which it also tried at 24 other places. DFT tried 1 of the lowest paths, and a lower one may exist. Moves between sites and conformers are taken to be faster than the step. One calculator jumped between all these structures, which is the likely cause of any warning on its trajectory's energy.", "known_errors": ["Against 15 barriers of small molecules on Ru, Rh, Ir and NiAl, derived from measurements (three are those of functionals that match molecular beams, one of them RPBE), the mean absolute error was 0.41 eV (46% of the mean size) in rev-vdW-DF2, 0.50 (55%) in r²SCAN+rVV10, 0.35 (39%) in optB88-vdW and 0.16 (18%) in RPBE. On average rev-vdW-DF2 put the 7 from the gas 0.56 eV (77%) too low, the 5 splittings on the surface 0.29 eV (31%) too low and the 3 recombinations 0.28 eV (22%) too high. In rev-vdW-DF2, 29 differences between them of over 0.2 eV (0.87 on average) were 58% off, and 86% had the right sign. So rev-vdW-DF2 missed our pass mark (0.2 eV and 25%, with differences under 50% off and 85% right in sign). RPBE met it. Trends between faces are barely tested. No measured case had a halogen, a precursor or a large ligand, or was on Mo or a silicide.", "A random 162 steps were searched again on PET-MAD alone, about three times as hard and from another seed. In rev-vdW-DF2 its top was over 0.1 eV lower (about 14% of a typical barrier) in 24, and that much higher in 11. Only 10 of the lower ones were converged saddles that lead to the products, and those were at most 0.5 eV lower.", "As a test of the program alone, VASP made r²SCAN+rVV10 single points on the same structures for 1099 steps of smaller fragments without spin. Its barriers differed from our DFT code's by a mean 0.004 eV (0.6% of their mean size), and by at most 0.03."], "outcome": "The top is a saddle that was converged on DFT's forces, with a negative curvature along its mode. DFT relaxations from its two sides gave the structures before and after it. Those could stop at 0.05 eV/Å, so either may be a shelf and no true minimum.", "top_above_the_reactants_eV": {"rev-vdW-DF2": 0.33, "r²SCAN+rVV10": 0.29, "optB88-vdW": 0.43, "RPBE": 0.46, "range": "0.17 eV, 45% of their mean size (0.14 eV without RPBE)"}, "reaction_energy_eV": {"rev-vdW-DF2": -0.32, "r²SCAN+rVV10": -0.38, "optB88-vdW": -0.26, "RPBE": -0.17, "range": "0.21 eV, 74% of their mean size (0.12 eV without RPBE)", "signs": "agree"}, "rates": {"about": "By transition-state theory, at kT/h over the highest in free energy of the top and the two sides, with no tunnelling, diffusion or count of equivalent paths. Where two fragments meet, a constant is per site, and is to be multiplied by both coverages. The adsorbate's atoms vibrate harmonically on a rigid slab, with imaginary modes and those under 50 cm⁻¹ raised to that, which understates the entropy of what is loosely bound.", "°C": [200, 300, 400], "forward": {"rev-vdW-DF2_zero_point_change_to_the_top_eV": -0.11, "rev-vdW-DF2_prefactor_over_the_top_at_300_°C_per_s": "4.2e+12", "log10_rate_constant_per_s": {"rev-vdW-DF2": [10.2, 10.7, 11.0], "r²SCAN+rVV10": [10.7, 11.1, 11.4], "optB88-vdW": [9.2, 9.8, 10.3], "RPBE": [8.9, 9.6, 10.1], "range": [1.8, 1.5, 1.3], "range_without_RPBE": [1.5, 1.3, 1.1]}}, "backward": {"rev-vdW-DF2_zero_point_change_to_the_top_eV": -0.01, "rev-vdW-DF2_prefactor_over_the_top_at_300_°C_per_s": "1.4e+13", "log10_rate_constant_per_s": {"rev-vdW-DF2": [6.2, 7.5, 8.3], "r²SCAN+rVV10": [6.1, 7.3, 8.2], "optB88-vdW": [5.8, 7.1, 8.1], "RPBE": [6.5, 7.7, 8.5], "range": [0.7, 0.6, 0.4], "range_without_RPBE": [0.4, 0.4, 0.2]}}}, "in_rev-vdW-DF2": {"apart": {"CH3CH*": "C to 2 Ir", "CH2CH*": "C to 2 Ir; C to 1 Ir", "H*": "H to 1 Ir"}, "along_the_path": {"before": {"eV_against_the_top_on_the_structures_mesh": -0.33, "parting_C3–H4_Å": 1.12, "bonded": "C to 2 Ir"}, "top": {"eV_against_the_top_on_the_structures_mesh": 0.0, "parting_C3–H4_Å": 1.5, "bonded": "C to 2 Ir; C to 1 Ir; H to 1 Ir"}, "after": {"eV_against_the_top_on_the_structures_mesh": -0.51, "parting_C3–H4_Å": 2.63, "bonded": "C to 2 Ir; C to 1 Ir; H to 3 Ir"}}, "at_the_top": {"bonds_to_the_slab_Å": {"C1–Ir(s)": [2.08, 2.08], "C3–Ir(s)": [2.27], "H4–Ir(s)": [1.63]}, "own_bonds_Å": {"C1–H2": 1.1, "C1–C3": 1.49, "C3–H5": 1.1, "C3–H6": 1.1}, "bader_charge_e": -0.1, "bader_charges_e": {"C1": -0.22, "H2": 0.06, "C3": -0.09, "H4": 0.05, "H5": 0.05, "H6": 0.05}, "work_function_eV": {"clean": 5.75, "with_it": 5.09}, "d_band_centre_of_the_bonded_atoms_when_clean_eV": -2.13, "largest_move_of_a_slab_atom_Å": 0.15, "wavenumbers_cm-1": "725i 125 217 233 375 501 605 700 826 995 1105 1106 1161 1384 2074 2925 2937 2996", "structure_Å": "C1 0.00 0.00 1.65; H2 0.00 -0.82 2.39; C3 0.00 1.37 2.23; H4 0.03 2.77 1.67; H5 0.90 1.59 2.82; H6 -0.91 1.59 2.81; Ir(s) -1.37 -0.20 0.10; Ir(s) 1.36 -0.21 0.10; Ir(s) -0.01 2.24 0.13"}}, "run_times": ["a search for a fragment's poses with the learned potential PET-MAD (102 atoms): 210 s on 16 vCPUs (AMD EPYC).", "a search for a step's saddles with the learned potential PET-MAD (102 atoms): 488 s on 16 vCPUs (AMD EPYC).", "rev-vdW-DF2 search for a saddle and its ends in our DFT code, with the learned potential PET-MAD choosing the steps (102 atoms): 475 s on 16 vCPUs (AMD EPYC).", "rev-vdW-DF2 relaxation of a slab in our DFT code (96 atoms): 58 s on 16 vCPUs (AMD EPYC).", "rev-vdW-DF2 single point on a slab in our DFT code, with a search for lower electronic states, 3 runs (96 to 102 atoms): 30 to 479 s each on 16 vCPUs (AMD EPYC).", "r²SCAN+rVV10 single point on a slab in our DFT code, with a search for lower electronic states, 2 runs (96 to 102 atoms): 206 s each on 16 vCPUs (AMD EPYC).", "optB88-vdW single point on a slab in our DFT code, with a search for lower electronic states, 2 runs (96 to 102 atoms): 52 to 68 s each on 16 vCPUs (AMD EPYC).", "RPBE single point on a slab in our DFT code, with a search for lower electronic states, 2 runs (96 to 102 atoms): 39 to 50 s each on 16 vCPUs (AMD EPYC).", "rev-vdW-DF2 force constants of an adsorbate by finite differences in our DFT code (102 atoms): 582 s on 16 vCPUs (AMD EPYC)."]}